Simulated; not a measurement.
{"formula": "GaP", "space_group": "F-43m", "property": "the gap and the moments in a hybrid functional", "method": {"name": "a hybrid functional, starting from the crystal as relaxed in r²SCAN", "program": "dft", "settings": {"hybrid": "PBE0"}, "run_in": "PBE0", "as_run": ["The DFT code calculated the crystal as relaxed in r²SCAN, with no atom moved, in PBE0, which has 25% exact exchange at every range, with the rest of exchange and correlation from PBE."], "in_general": "Bands and any moments are made self-consistent in the hybrid from the ground state's magnetic order, with atoms held and without spin–orbit coupling. The less a crystal screens, the more exact exchange it needs. In our tests against 125 nonmagnetic solids' measured gaps, HSE06 was mostly nearer where PBE0 gave under 5 eV, which averaged 0.5 too wide. PBE0 was nearer above. Beyond 6.5 eV both fell short. The DFT code gives the levels and the moments, and our own scripts find the band edges among them."}, "notes": ["The DFT code calculated the crystal as relaxed in r²SCAN, with no atom moved, in PBE0, which has 25% exact exchange at every range, with the rest of exchange and correlation from PBE."], "structure": {"cell": {"a": 5.451}, "sites": [["Ga", "4a", 0, 0, 0], ["P", "4c", 0.25, 0.25, 0.25]], "relaxed_in": "r²SCAN", "starting_structure": "a measured one from the Crystallography Open Database"}, "values": {"band_gap_by_PBE0_in_eV": 2.93}, "notes_on_the_results": {"notes": ["Band gap (PBE0): 2.93 eV, indirect, from Γ to a point near k = (0.85, 0, 0). The least direct gap is 3.44 eV, at Γ. r²SCAN's own gap is 1.84 eV, and its least direct gap is 2.36 eV. Here k is in the reciprocal axes of the conventional cell."]}, "run_times": {"this_calculation": ["PBE0 single point with band energies (2 atoms, 6×6×6 k-mesh, bands at 2 k-points): 8 s on 16 vCPUs (Intel Xeon)."]}}